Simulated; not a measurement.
{"formula": "TiMoAs", "space_group": "P-62m", "property": "relaxed structure and formation energy", "method": {"name": "r²SCAN", "program": "dft", "known_error": "On compounds other than oxides and halides in our tests, it missed measured formation enthalpies by 0.06 eV per atom and volumes by 1.6% on average. Its competing phases and elements may have used any of our builds. Put on one zero, their energies agreed within 0.13 meV per atom in nine of ten, but about one magnetic run in fifty ended in another state."}, "notes": ["A learned potential took the relaxation's first steps, and DFT finished it. No distortion of lower symmetry was looked for, except any that an order of spins or orbitals brings, so the crystal may be unstable against one.", "The hull is built from a list of measured and predicted phases of these elements, in the same method. Most of those were relaxed by a learned potential and then loosely by DFT, which in a few left the potential's cell as it was.", "In our tests the cohesive energies of 22 transition metals missed by 0.4 eV per atom on average, and a compound carries its elements' errors in proportion.", "The states at the Fermi level are averaged over about 0.1 eV.", "A label such as As1 counts that element's sites, in the structure's order.", "The formation energy is relative to ω-Ti (lower in r²SCAN than its usual form), bcc Mo and black As (not its usual form).", "Our list of phases has no other structure of this formula, so none was compared."], "structure": {"cell": {"a": 6.92, "c": 3.361}, "sites": [["Ti", "3f", 0.4005, 0, 0], ["Mo", "3g", 0.7384, 0, 0.5], ["As", "1a", 0, 0, 0], ["As", "2d", "1/3", "2/3", 0.5]], "relaxed_in": "r²SCAN", "before_relaxation": {"source": "a calculated one from the Alexandria database", "space_group": "P-62m", "cell": {"a": 6.963, "c": 3.362}, "sites": [["Ti", "3f", 0.4006, 0, 0], ["Mo", "3g", 0.738, 0, 0.5], ["As", "1a", 0, 0, 0], ["As", "2d", "1/3", "2/3", 0.5]]}}, "values": {"formation_energy_eV_per_atom": -0.667, "energy_above_hull_meV_per_atom": 39, "cohesive_energy_eV_per_atom": 5.06, "band_gap_eV": 0.0, "states_at_fermi_level_per_eV_per_atom": 0.35, "unenhanced_sommerfeld_coefficient_mJ_per_K2_per_mol_of_atoms": 0.83, "density_g_per_cm3": 7.82, "volume_Å3_per_atom": 15.48, "magnetic_order": "none", "dimensions_of_bonding": 3, "is_polar": false, "nearest_neighbours_Å": {"Mo–As": 2.47, "Ti–As": 2.7}, "neighbours": {"Ti": "5 As (4 at 2.70 and 1 at 2.77 Å), 6 Mo (2 at 2.88 and 4 at 2.96 Å) and 2 Ti at 3.36 Å", "Mo": "4 As (2 at 2.47 and 2 at 2.59 Å), 6 Ti (2 at 2.88 and 4 at 2.96 Å) and 4 Mo (2 at 3.14 and 2 at 3.36 Å)", "As1": "6 Mo at 2.47 Å and 3 Ti at 2.77 Å [AsMo₆Ti₃ tricapped trigonal prism]", "As2": "3 Mo at 2.59 Å and 6 Ti at 2.70 Å"}, "lowest_mixture_of_other_formulas": [{"formula": "TiAs", "space_group": "P6_3/mmc", "share_of_atoms": 0.667, "formation_energy_eV_per_atom": -1.06, "structure_is_from": "the Materials Project"}, {"formula": "Mo", "share_of_atoms": 0.333}], "energy_above_that_mixture_meV_per_atom": 39}, "notes_on_the_results": {"notes": ["Through its 5 As, Ti shares edges with 6 Ti and 6 Mo, and corners with 10 Ti (Ti–As–Ti 120 to 134°) and 6 Mo. Through its 4 As, Mo shares edges with 6 Ti and 2 Mo, and corners with 6 Ti and 10 Mo (Mo–As–Mo 86 to 137°).", "The relaxed crystal is itself among the listed phases, one built by analogy.", "No lower state came from starting with parallel spins."]}, "run_times": {"relaxation_and_ground_state": ["The learned potential PET-MAD, first guess at the structure, which DFT may not use (9 atoms): 15 s on 4 vCPUs (AMD EPYC).", "r²SCAN single point, 5 runs (9 atoms): from 9 s (275 k-points, light settings) to 21 s (735 k-points) on 4 vCPUs (AMD EPYC), summing to 75 s.", "r²SCAN relaxation (9 atoms, 297 k-points, 6 steps): 27 s on 4 vCPUs (AMD EPYC).", "r²SCAN single point with band energies (9 atoms, 432 k-points, bands at 162 k-points): 13 s on 16 vCPUs (AMD EPYC).", "Together these used 11 vCPU-minutes."]}}